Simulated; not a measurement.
{"formula": "Na2TlScBr6", "space_group": "R3", "property": "refractive index and optical absorption", "method": {"name": "r²SCAN+rVV10 by independent particles, moved to HSE06's gap, without excitons, local fields, phonons or spin–orbit coupling", "program": "dft", "known_error": "In our tests on 54 crystals with direct gaps over 1.2 eV, it missed the refractive index measured below the gap by 3% on average, while Abbe numbers were about a quarter too high, and absorption near the edge was often only half the measured."}, "notes": ["If p, d or f levels of Tl form a band edge, spin–orbit coupling mixes them, which can brighten a weak or forbidden transition, though not one that parity forbids.", "The onsets share the error of HSE06's gap. In our tests on 150 semiconductors to which it gave 1 to 4 eV, HSE06 missed the measured gap by 0.3 eV on average, and was up to about 1 eV too narrow in ionic ones.", "In our tests on five halides of Tl or Pb, HSE06's gap with the coupling was 0.4 to 1.0 eV narrower than the measured one.", "Coordinates of k are in the reciprocal axes of the conventional cell.", "The remaining notes are on the crystal's structure and ground state.", "The gap of a halide in r²SCAN+rVV10 is typically 25 to 35% too narrow, by our tests."], "caution": "Some of these results are doubtful; see the notes after them.", "values": {"refractive_index_at_long_wavelengths": 1.88, "electronic_permittivity": 3.55, "refractive_index_at_589_nm": 1.95, "refractive_index_at_589_nm_by_polarisation": {"across c": 1.95, "along c": 1.94}, "birefringence_at_long_wavelengths": 0.004, "birefringence_at_589_nm": 0.003, "abbe_number": 20, "onset_of_direct_absorption_at_1_per_μm_eV": 4.08, "onset_above_band_gap_eV": 0.1, "onset_of_direct_absorption_at_10_per_μm_eV": 4.1, "direct_absorption_at_589_nm_per_μm": 0, "efficiency_of_an_ideal_solar_cell_0.5_μm_thick_by_direct_absorption_percent": 0.0}, "structure": {"cell": {"a": 7.299, "c": 20.051}, "sites": [["Na", "3a", 0, 0, 0], ["Na", "3a", 0, 0, 0.4801], ["Tl", "3a", 0, 0, 0.1896], ["Sc", "3a", 0, 0, 0.6703], ["Br", "9b", -0.0001, 0.3041, 0.7428], ["Br", "9b", 0.0465, 0.7386, 0.5878]], "relaxed_in": "r²SCAN+rVV10", "starting_structure": "a calculated one from the Alexandria database"}, "ground_state": {"method": "r²SCAN+rVV10", "program": "dft", "energy_above_hull_meV_per_atom": 39, "magnetic_order": "none"}, "notes_on_the_results": {"notes": ["Every transition is moved up by 0.87 eV, which makes the least direct gap 4.08 eV, as in HSE06. The band gap in HSE06 is 3.99 eV, and without phonons nothing is absorbed between the two.", "The transition across r²SCAN+rVV10's least direct gap, at a point near k = (0.3, −0.07, 0.17), is weak: its Kane energy 2|p|²/m is 0.31 eV, as a mean over polarisations (0.13 across c and 0.68 along c). The first transition at that point whose mean Kane energy is 1 eV or more lies 1.86 eV higher. But absorption is strong just above that gap, so the transition across the least direct gap doesn't describe the edge.", "Up to 11 eV, the mean ε₂, smoothed by 0.1 eV, has peaks of 2.1 at 4.2 eV, 3.8 at 5.2 eV, 4.5 at 6.3 eV and 4.4 at 7.1 eV.", "Spin–orbit coupling, which is left out, narrows the least direct gap by 0.12 eV, and may move the onsets by as much."]}, "run_times": {"this_property": ["HSE06 single point with band energies (10 atoms, 16 k-points, bands at 4 k-points): 32 s on 16 vCPUs (Intel Xeon).", "r²SCAN+rVV10 single point with independent-particle optics (10 atoms, 4×4×4 k-mesh, 102 bands, k·p interpolation between the k-points): 56 s on 4 vCPUs (Intel Xeon).", "r²SCAN+rVV10 single point with independent-particle optics (10 atoms, 4×4×4 k-mesh, 1 k-point for the optics, 28 empty bands): 82 s on 4 vCPUs (Intel Xeon).", "Together these used 18 vCPU-minutes."]}}